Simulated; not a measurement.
{"material": "amorphous SiO₂/largely crystalline HfO₂ with an oxide layer of 50% Ca and 50% La", "family": "dipole layers between amorphous silica and largely crystalline hafnia", "design": {"dopant": "Ca", "codopant": "La", "share": 50}, "added_cations_1e14_per_cm2": {"Ca": 3.63, "La": 3.63}, "method": "Learned potentials made this structure. NEP89 quenched the two films, and PET-MAD relaxed them, and then, with every mass set to 25 u, melted the middle of the stack at 5000 K, held it at 3200 K for 4.5 ps, cooled it to 1400 K in 9 ps and then to 100 K, and relaxed it. r²SCAN at 500 eV (PAW, Γ point, dipole correction) then relaxed it for up to 12 steps, towards 0.12 eV/Å. Atoms tagged 0 stayed where the potentials put them, and those tagged 2 moved as one body. The undoped stacks' and crystalline oxides' values were calculated beforehand in the DFT code, with the same PAW files. A threshold shift is the vacuum step of a blank, which is the same stack with a layer of HfO₂, less this stack's.", "check_against_measurements": "This method missed its check: for six elements, differences between mean shifts were 0.32 V off, where 0.25 was allowed and predicting no change gives 0.44. That supports a large change's direction, and not its size. The other quantities are unchecked. No measured shift was compared for Ca.", "limits": "There is no silicon channel, gate metal or fixed charge, and the layer was put at the interface by hand. The potentials have no explicit long-range electrostatics. PET-MAD's energies favour large dipoles more than r²SCAN's do, so it probably exaggerates differences between layers. The slab's free faces can set its gap. The melt's height is fixed by an assumed volume for each oxide, which the added thickness mostly repeats.", "note": "This is one small glass. Its step scatters from glass to glass by 0.6 to 1.2 V, depending on the layer, so only the mean of many is a prediction. A state's shares are as the DFT code divides it among the atoms, and another division would give other shares.", "zero_of_the_shifts": "The blank only adds HfO₂ to HfO₂, which should shift nothing, yet its vacuum step lies 0.26 ± 0.05 V from that of the stack with no layer, for an unknown cause. So the zero of these shifts is unsure by about that much, and those from the blank were mostly more negative than the measured ones.", "threshold_shift_of_all_cells_V": {"mean": -0.722, "standard_error": 0.076, "cells": 127, "mean_from_the_stack_with_no_layer": -0.454}, "r2SCAN": {"vacuum_step_hafnia_less_silica_eV": -1.263, "slab_gap_eV": 3.885, "highest_filled_state_shares": {"O": 0.94, "Si": 0.04, "Hf": 0.0, "La": 0.01, "Ca": 0.01}, "lowest_empty_state_shares": {"O": 0.42, "Si": 0.0, "Hf": 0.58, "La": 0.0, "Ca": 0.0}, "threshold_shift_V": -0.119, "largest_force_left_eV_per_angstrom": 0.046, "dopants": {"Ca": {"effective_coordination_number": 4.45, "oxygen_bond_angstrom": 2.33, "share_of_its_oxygens_on_Si": 0.61, "share_of_its_oxygens_on_Hf": 0.44}, "La": {"effective_coordination_number": 5.48, "oxygen_bond_angstrom": 2.415, "share_of_its_oxygens_on_Si": 0.19, "share_of_its_oxygens_on_Hf": 0.81}}, "Si_O_Si_bridges": 43, "oxygens_on_one_Si": 10, "O_O_bonds": 0}, "structure_from_the_learned_potentials": {"cell_angstrom": [10.5, 10.5, 29.0], "elements": "O O O O O O O O Si O Si O O O Si O Si O O Si O Si O O Si Si Si O O O Si O O O Si O Si O O O Si O O O O O O O O Si Si Si Si O Si O O O O Si O O Si O Si O Si O O O Si Si Hf O O Hf Hf O O O O Hf O O O O O Hf O Hf O O O O Hf O O Hf O Hf O Hf O O O O O O Hf O O O O Hf Hf Hf O Hf O O Hf O O O Hf O Hf O O O Hf Hf O O Hf O Hf O O O Hf O Hf O La O La Ca Ca O O O O La O O O O Ca La O Ca", "tags": "001010101101101100101000000111100101010101101000101000101111001110101011212122221212212111121121211212122211222212112122112122122122112111121211111111111111111111", "positions_angstrom": [[5.346, 7.885, 5.519], [6.791, 5.822, 5.92], [7.71, 8.7, 12.198], [0.037, 2.566, 6.735], [5.134, 4.528, 11.43], [3.437, 4.273, 8.154], [5.018, 8.394, 12.062], [1.665, 0.792, 5.767], [3.783, 8.928, 11.119], [6.268, 0.808, 10.267], [1.586, 2.216, 6.529], [7.098, 5.018, 9.669], [10.207, 8.393, 11.375], [2.336, 8.826, 7.266], [7.731, 0.792, 9.578], [1.797, 3.181, 10.144], [7.77, 0.373, 6.368], [4.191, 5.452, 5.896], [10.279, 2.989, 11.997], [1.474, 7.513, 7.742], [7.771, 3.928, 11.924], [8.383, 5.905, 6.189], [7.542, 0.557, 7.964], [5.347, 9.317, 7.716], [9.937, 8.491, 5.979], [5.214, 8.133, 8.83], [2.143, 9.734, 5.905], [2.075, 4.048, 12.629], [3.878, 0.016, 11.008], [3.87, 8.23, 9.677], [9.028, 9.531, 11.637], [5.153, 6.782, 7.915], [8.458, 3.424, 8.055], [1.76, 1.528, 12.43], [2.932, 2.97, 8.969], [3.124, 5.937, 13.911], [5.375, 6.476, 6.318], [5.213, 2.457, 18.975], [8.534, 5.994, 7.815], [3.843, 2.398, 15.048], [9.028, 3.075, 6.557], [4.849, 1.861, 12.359], [9.605, 4.54, 10.083], [8.937, 9.77, 6.069], [1.166, 6.341, 11.898], [9.098, 7.178, 5.443], [3.725, 9.862, 5.464], [1.899, 6.135, 6.962], [8.638, 10.079, 10.164], [8.52, 4.809, 8.925], [6.495, 7.884, 11.517], [2.922, 4.879, 6.723], [5.168, 9.394, 6.087], [10.449, 7.977, 7.434], [3.883, 9.696, 16.99], [0.84, 8.941, 5.2], [6.437, 8.104, 9.896], [8.533, 2.078, 10.188], [9.362, 10.472, 12.862], [1.411, 2.886, 11.693], [6.382, 10.398, 5.654], [2.355, 1.893, 7.916], [1.117, 7.674, 10.982], [4.202, 2.29, 9.705], [9.007, 3.343, 11.064], [8.192, 1.866, 5.86], [4.85, 1.349, 10.852], [2.261, 3.598, 5.932], [1.385, 7.364, 9.401], [8.988, 4.465, 5.705], [1.734, 5.549, 13.209], [6.623, 4.917, 11.224], [3.908, 2.414, 23.374], [0.947, 7.711, 15.976], [2.619, 4.167, 23.744], [8.332, 7.604, 17.584], [1.242, 4.166, 22.275], [0.12, 9.416, 21.978], [7.9, 5.909, 21.784], [7.894, 9.411, 21.783], [3.807, 8.461, 18.131], [3.904, 9.414, 23.375], [4.04, 10.436, 19.719], [5.373, 5.915, 21.977], [5.058, 7.664, 23.796], [8.982, 7.638, 19.648], [2.646, 9.414, 21.792], [6.007, 5.87, 18.945], [6.057, 4.808, 17.044], [2.223, 9.469, 19.439], [2.411, 10.346, 17.404], [7.864, 7.662, 23.736], [6.56, 0.522, 20.194], [7.773, 2.501, 17.746], [1.241, 7.667, 22.276], [10.06, 3.917, 16.792], [2.613, 0.664, 23.746], [5.783, 9.376, 19.095], [1.076, 4.459, 20.145], [3.91, 5.914, 23.372], [8.062, 5.652, 18.422], [6.493, 4.165, 22.27], [9.036, 8.943, 16.079], [10.305, 7.666, 23.8], [5.06, 4.164, 23.797], [2.616, 7.667, 23.748], [2.56, 2.647, 18.543], [7.812, 2.804, 15.179], [9.153, 9.414, 23.367], [2.65, 5.918, 21.791], [0.122, 2.416, 21.978], [5.369, 9.416, 21.98], [6.534, 4.289, 20.195], [9.155, 2.415, 23.368], [0.436, 5.667, 16.388], [9.121, 9.666, 19.897], [5.056, 0.665, 23.799], [3.621, 1.87, 19.956], [7.863, 0.667, 23.732], [10.303, 0.665, 23.796], [8.0, 4.17, 16.551], [2.347, 5.394, 17.09], [7.866, 4.167, 23.745], [0.258, 9.535, 18.639], [6.486, 0.666, 22.267], [7.896, 2.423, 21.784], [0.521, 9.734, 16.437], [0.125, 5.917, 21.983], [10.307, 4.163, 23.798], [9.944, 0.972, 16.532], [1.239, 0.666, 22.274], [9.154, 5.913, 23.37], [9.098, 1.11, 19.786], [6.383, 7.58, 17.64], [6.489, 7.666, 22.266], [1.708, 7.62, 20.11], [2.178, 5.828, 19.24], [0.217, 6.159, 18.378], [1.584, 0.738, 20.199], [2.648, 2.412, 21.792], [9.488, 5.59, 19.912], [5.37, 2.416, 21.979], [7.326, 2.437, 19.674], [9.083, 3.699, 19.768], [3.354, 0.543, 13.842], [4.091, 5.372, 19.072], [0.153, 2.325, 18.602], [4.361, 3.859, 13.296], [3.261, 7.116, 15.76], [5.304, 10.432, 17.301], [0.513, 5.56, 14.286], [3.882, 9.228, 15.463], [1.247, 10.414, 14.76], [4.142, 3.449, 17.052], [2.305, 8.596, 11.661], [7.789, 9.592, 18.391], [8.846, 6.214, 16.005], [6.872, 6.384, 11.939], [9.599, 7.627, 14.274], [7.714, 0.719, 16.258], [6.082, 7.645, 20.139], [10.378, 1.512, 13.982]]}, "structure_after_r2SCAN": {"cell_angstrom": [10.5, 10.5, 29.0], "elements": "O O O O O O O O Si O Si O O O Si O Si O O Si O Si O O Si Si Si O O O Si O O O Si O Si O O O Si O O O O O O O O Si Si Si Si O Si O O O O Si O O Si O Si O Si O O O Si Si Hf O O Hf Hf O O O O Hf O O O O O Hf O Hf O O O O Hf O O Hf O Hf O Hf O O O O O O Hf O O O O Hf Hf Hf O Hf O O Hf O O O Hf O Hf O O O Hf Hf O O Hf O Hf O O O Hf O Hf O La O La Ca Ca O O O O La O O O O Ca La O Ca", "tags": "001010101101101100101000000111100101010101101000101000101111001110101011212122221212212111121121211212122211222212112122112122122122112111121211111111111111111111", "positions_angstrom": [[5.346, 7.885, 5.519], [6.791, 5.822, 5.92], [7.674, 8.692, 12.178], [0.037, 2.566, 6.735], [5.119, 4.489, 11.347], [3.437, 4.273, 8.154], [4.977, 8.363, 12.044], [1.665, 0.792, 5.767], [3.757, 8.905, 11.082], [6.29, 0.769, 10.233], [1.586, 2.216, 6.529], [7.097, 5.026, 9.649], [10.166, 8.251, 11.389], [2.336, 8.826, 7.266], [7.76, 0.764, 9.574], [1.774, 3.194, 10.104], [7.77, 0.373, 6.368], [4.191, 5.452, 5.896], [10.284, 2.991, 11.986], [1.474, 7.513, 7.742], [7.758, 3.922, 11.896], [8.383, 5.905, 6.189], [7.542, 0.557, 7.964], [5.347, 9.317, 7.716], [9.937, 8.491, 5.979], [5.214, 8.133, 8.83], [2.143, 9.734, 5.905], [2.126, 3.965, 12.592], [3.897, -0.014, 10.951], [3.853, 8.196, 9.651], [9.028, 9.46, 11.613], [5.153, 6.782, 7.915], [8.458, 3.424, 8.055], [1.746, 1.459, 12.305], [2.932, 2.97, 8.969], [3.223, 5.878, 13.794], [5.375, 6.476, 6.318], [5.296, 2.41, 18.78], [8.534, 5.994, 7.815], [3.856, 2.33, 14.934], [9.028, 3.075, 6.557], [4.916, 1.817, 12.309], [9.599, 4.537, 10.084], [8.937, 9.77, 6.069], [1.302, 6.268, 11.776], [9.098, 7.178, 5.443], [3.725, 9.862, 5.464], [1.899, 6.135, 6.962], [8.67, 10.037, 10.142], [8.52, 4.809, 8.925], [6.46, 7.864, 11.511], [2.922, 4.879, 6.723], [5.168, 9.394, 6.087], [10.449, 7.977, 7.434], [3.973, 9.638, 16.806], [0.84, 8.941, 5.2], [6.43, 8.102, 9.895], [8.559, 2.051, 10.186], [9.415, 10.376, 12.834], [1.408, 2.851, 11.644], [6.382, 10.398, 5.654], [2.355, 1.893, 7.916], [1.122, 7.636, 10.955], [4.2, 2.269, 9.686], [9.007, 3.331, 11.058], [8.192, 1.866, 5.86], [4.873, 1.316, 10.803], [2.261, 3.598, 5.932], [1.376, 7.357, 9.378], [8.988, 4.465, 5.705], [1.829, 5.493, 13.106], [6.605, 4.9, 11.191], [3.993, 2.37, 23.172], [1.035, 7.668, 15.818], [2.704, 4.123, 23.542], [8.398, 7.554, 17.402], [1.328, 4.122, 22.072], [0.206, 9.372, 21.775], [7.985, 5.865, 21.581], [7.98, 9.367, 21.58], [3.882, 8.394, 17.929], [3.99, 9.37, 23.172], [4.13, 10.386, 19.519], [5.459, 5.871, 21.774], [5.144, 7.62, 23.593], [9.054, 7.595, 19.458], [2.732, 9.37, 21.589], [6.09, 5.819, 18.737], [6.145, 4.762, 16.834], [2.314, 9.421, 19.25], [2.505, 10.296, 17.212], [7.95, 7.618, 23.533], [6.632, 0.48, 19.995], [7.867, 2.466, 17.55], [1.327, 7.623, 22.073], [10.149, 3.863, 16.59], [2.699, 0.62, 23.543], [5.88, 9.331, 18.91], [1.17, 4.411, 19.953], [3.996, 5.87, 23.17], [8.139, 5.61, 18.232], [6.579, 4.121, 22.067], [9.113, 8.902, 15.91], [10.39, 7.622, 23.597], [5.146, 4.12, 23.594], [2.702, 7.623, 23.545], [2.637, 2.605, 18.384], [7.932, 2.73, 14.979], [9.238, 9.37, 23.164], [2.735, 5.874, 21.588], [0.208, 2.372, 21.776], [5.454, 9.372, 21.777], [6.609, 4.248, 19.995], [9.24, 2.371, 23.165], [0.508, 5.628, 16.232], [9.23, 9.617, 19.717], [5.142, 0.621, 23.596], [3.717, 1.819, 19.764], [7.948, 0.623, 23.529], [10.388, 0.621, 23.593], [8.087, 4.111, 16.339], [2.421, 5.35, 16.917], [7.951, 4.123, 23.542], [0.352, 9.485, 18.457], [6.571, 0.622, 22.064], [7.982, 2.379, 21.581], [0.6, 9.671, 16.282], [0.211, 5.873, 21.78], [10.393, 4.119, 23.595], [10.039, 0.918, 16.36], [1.325, 0.622, 22.071], [9.24, 5.869, 23.167], [9.156, 1.052, 19.571], [6.45, 7.532, 17.43], [6.574, 7.622, 22.063], [1.788, 7.58, 19.925], [2.258, 5.792, 19.058], [0.295, 6.117, 18.207], [1.668, 0.684, 20.005], [2.734, 2.368, 21.59], [9.556, 5.551, 19.738], [5.456, 2.372, 21.776], [7.405, 2.397, 19.468], [9.154, 3.667, 19.574], [3.372, 0.483, 13.716], [4.173, 5.334, 18.864], [0.232, 2.296, 18.407], [4.418, 3.803, 13.236], [3.372, 7.056, 15.638], [5.403, 10.362, 17.11], [0.585, 5.546, 14.14], [3.97, 9.165, 15.28], [1.298, 10.352, 14.604], [4.183, 3.443, 16.886], [2.265, 8.622, 11.615], [7.876, 9.535, 18.214], [8.93, 6.167, 15.834], [6.826, 6.361, 11.928], [9.692, 7.595, 14.119], [7.791, 0.628, 16.09], [6.166, 7.593, 19.94], [10.404, 1.479, 13.93]]}, "run_times": ["melt and quench of 2 cells with the learned potential PET-MAD, 64 runs (162 atoms): 2,109 to 5,651 s each on 4 vCPUs (AMD EPYC, Intel Xeon).", "r²SCAN relaxation, 128 runs (162 atoms): 99 to 1,797 s each on 16 vCPUs (AMD EPYC, Intel Xeon).", "HSE06 single point, 4 runs (162 atoms): 420 to 709 s each on 16 vCPUs (AMD EPYC)."]}